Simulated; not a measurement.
{"formula": "K2SbF5", "space_group": "P2_1/c", "property": "orbital make-up of the electronic states", "method": {"name": "r²SCAN, with Löwdin's projections of the states", "program": "our DFT code", "known_error": "In our tests on 61 crystals, our DFT code and VASP agreed within 0.05 eV on a centre and 1 point on a share nine times in ten, but another choice of orbitals often changes a share by 10 to 60% of itself, and typically moves a centre by 0.1 eV, or by 0.3 for an early metal's d and 0.7 for a metal's p."}, "notes": ["Our DFT code projects the states on free atoms' orbitals, made orthogonal by Löwdin's method, and our own script averages over energy, so counts and shares are approximate.", "A shell's centre is the mean energy of the middle 80% of its filled states, over all its element's atoms, and its marks are the means around their 10% and 90% points. Its count includes its share of the bonds, so a formally empty shell has one too.", "What a shell has below the lowest energy that is counted, as in the 2s bands of N, O and F, is left out, so its count can be short.", "Energies are from the valence-band top, and states are counted down to −12 eV, or −17 for K 3p and Sb 5s. A shell may have gaps between its marks, so its centre is a mean and needn't be a level. Weight in a distant band can pull a mark far out, and the centre too.", "The shares of the highest filled and the lowest empty state are means over any states that are degenerate with them. Those within 0.3 eV can differ, since a flatter band nearby can outweigh that state.", "The rest of the states lies in shells that aren't named, such as most elements' outer s, or in no orbital, as between the atoms. Most metals' empty p shells aren't projected on, so their neighbours' counts and shares take in part of that weight.", "These states are calculated without spin–orbit coupling, which would split Sb 5p.", "The remaining notes are on the crystal's structure and ground state.", "The gap of a halide in r²SCAN is typically 25 to 35% too narrow, by our tests."], "structure": {"cell": {"a": 7.486, "b": 6.508, "c": 12.551, "beta": 115.46}, "sites": [["K", "4e", 0.0024, 0.2338, 0.3802], ["K", "4e", 0.3562, 0.7475, 0.9582], ["Sb", "4e", 0.3223, 0.2274, 0.2043], ["F", "4e", 0.0406, 0.204, 0.6141], ["F", "4e", 0.2069, 0.0205, 0.2823], ["F", "4e", 0.2429, 0.0091, 0.0725], ["F", "4e", 0.2765, 0.0522, 0.8137], ["F", "4e", 0.326, 0.0724, 0.5706]], "relaxed_in": "r²SCAN", "starting_structure": "a calculated one from the Materials Project"}, "values": {"filled_shells": {"K 3p": {"electrons_per_atom": 6.0, "centre_eV": -11.32, "lower_mark_eV": -11.5, "upper_mark_eV": -11.2}, "Sb 5s": {"electrons_per_atom": 1.6, "centre_eV": -5.24, "lower_mark_eV": -8.2, "upper_mark_eV": -0.1}, "Sb 5p": {"electrons_per_atom": 1.2, "centre_eV": -3.75, "lower_mark_eV": -5.0, "upper_mark_eV": -0.2}, "F 2p": {"electrons_per_atom": 5.7, "centre_eV": -3.23, "lower_mark_eV": -5.1, "upper_mark_eV": -2.2}}, "shares_within_0.3_eV_of_the_valence_band_top_percent": {"F 2p": 49, "Sb 5s": 31, "Sb 5p": 16, "the rest": 4}, "shares_within_0.3_eV_of_the_conduction_band_bottom_percent": {"Sb 5p": 63, "F 2p": 17, "Sb 5s": 3, "the rest": 18}, "shares_of_the_highest_filled_state_percent": {"F 2p": 47, "Sb 5s": 35, "Sb 5p": 17, "the rest": 2}, "shares_of_the_lowest_empty_state_percent": {"Sb 5p": 55, "F 2p": 15, "Sb 5s": 3, "the rest": 27}}, "ground_state": {"method": "r²SCAN", "program": "our DFT code", "energy_above_hull_meV_per_atom": 0, "magnetic_order": "none"}, "notes_on_the_results": {"notes": ["The highest energy at which K 3p holds most of the states is −11.18 eV, and the next band begins 2.85 eV above that."]}, "run_times": {"this_property": ["Our DFT code, r²SCAN single point with density of states (32 atoms, 48 k-points, 360-point k-mesh for the density of states): 74 s on 16 vCPUs (AMD EPYC)."]}}